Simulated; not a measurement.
{"series": "Monolayers of α-In₂Se₃'s type, with S–In–X–In–S from the bottom", "what_changes": "the element X", "about": "These values are gathered from the members' own records, and the series may have further members that aren't given here. A pair of members is compared in the methods that have both. The methods disagree on it if two put it in opposite orders, each by more than any stated margin, and it's otherwise too close to tell if one is within that margin. Signs are counted likewise. A percentage is null where the mean size is within the margin. Agreement between methods doesn't show that they're right.", "quantities": [{"quantity": "the size of the polarisation, in pC/m", "methods_and_checks": ["Plane-wave PAW DFT in VASP, for free-standing layers with static nuclei, each in its method's own structure. Any values in HSE06 or the RPA are instead single points on the r²SCAN+rVV10 structures. Each layer's type of structure is assumed, and it may never have been made in that form. The cell is hexagonal, with 5 atoms. In the polar form the planes are stacked as AbBcA from the bottom, so that the lower metal is fourfold and the upper one sixfold, and reversal swaps those. The polar shift is the middle anion's height over the metals' mean. A metal counts as sixfold if its second distance to that anion is under 1.38 times its first, unless both metals' are over 1.3 times and they have slid over 0.3 of the lattice constant from the stacking AbCaB. The barrier is the top of the path over the polar form, with that form's lattice held. Polarisations, energies and gaps weren't checked against measurements. r²SCAN+rVV10's polar displacements are 21% off those measured in bulk crystals."], "members": [{"member": "In₂S₂Se (S–In–Se–In–S from the bottom)", "note": "In r²SCAN+rVV10, r²SCAN, PBEsol and LDA another form lies lower. In r²SCAN+rVV10, r²SCAN, PBEsol and LDA its path has a deeper well, and so a climb that is greater than the barrier. In PBEsol and LDA its energies are single points with 18×18 k-points, which is finer than in most cases.", "r²SCAN+rVV10": 13.01, "r²SCAN": 12.92, "PBEsol": 11.76, "LDA": 11.99, "HSE06": 13.4}, {"member": "In₂S₃", "note": "In r²SCAN+rVV10, r²SCAN, PBEsol and LDA another form lies lower. In r²SCAN+rVV10, PBEsol and LDA its path has a deeper well, and so a climb that is greater than the barrier.", "r²SCAN+rVV10": 14.51, "r²SCAN": 14.35, "PBEsol": 13.28, "LDA": 13.56, "HSE06": 14.98}], "agreement": {"margin": 0.1, "all methods": {"on_each_member's_sign": {"agree": 2, "disagree": 0}, "on_each_pair's_order": {"agree": 1, "disagree": 0}}, "r²SCAN against r²SCAN+rVV10": {"on_each_member's_sign": {"agree": 2, "disagree": 0}, "on_each_pair's_order": {"agree": 1, "disagree": 0}, "mean_difference": -0.125, "mean_absolute_difference_as_percent_of_the_mean_size": 0.9, "mean_absolute_difference_in_changes_between_members_as_percent_of_their_mean_size": 4.7}, "PBEsol against r²SCAN+rVV10": {"on_each_member's_sign": {"agree": 2, "disagree": 0}, "on_each_pair's_order": {"agree": 1, "disagree": 0}, "mean_difference": -1.24, "mean_absolute_difference_as_percent_of_the_mean_size": 9.0, "mean_absolute_difference_in_changes_between_members_as_percent_of_their_mean_size": 1.3}, "LDA against r²SCAN+rVV10": {"on_each_member's_sign": {"agree": 2, "disagree": 0}, "on_each_pair's_order": {"agree": 1, "disagree": 0}, "mean_difference": -0.985, "mean_absolute_difference_as_percent_of_the_mean_size": 7.2, "mean_absolute_difference_in_changes_between_members_as_percent_of_their_mean_size": 4.7}, "HSE06 against r²SCAN+rVV10": {"on_each_member's_sign": {"agree": 2, "disagree": 0}, "on_each_pair's_order": {"agree": 1, "disagree": 0}, "mean_difference": 0.43, "mean_absolute_difference_as_percent_of_the_mean_size": 3.1, "mean_absolute_difference_in_changes_between_members_as_percent_of_their_mean_size": 5.3}}}, {"quantity": "the barrier to uniform reversal with the lattice held, in meV per cell", "methods_and_checks": ["Plane-wave PAW DFT in VASP, for free-standing layers with static nuclei, each in its method's own structure. Any values in HSE06 or the RPA are instead single points on the r²SCAN+rVV10 structures. Each layer's type of structure is assumed, and it may never have been made in that form. The cell is hexagonal, with 5 atoms. In the polar form the planes are stacked as AbBcA from the bottom, so that the lower metal is fourfold and the upper one sixfold, and reversal swaps those. The polar shift is the middle anion's height over the metals' mean. A metal counts as sixfold if its second distance to that anion is under 1.38 times its first, unless both metals' are over 1.3 times and they have slid over 0.3 of the lattice constant from the stacking AbCaB. The barrier is the top of the path over the polar form, with that form's lattice held. Polarisations, energies and gaps weren't checked against measurements. r²SCAN+rVV10's polar displacements are 21% off those measured in bulk crystals."], "members": [{"member": "In₂S₂Se (S–In–Se–In–S from the bottom)", "note": "In r²SCAN+rVV10, r²SCAN, PBEsol and LDA another form lies lower. In r²SCAN+rVV10, r²SCAN, PBEsol and LDA its path has a deeper well, and so a climb that is greater than the barrier. In PBEsol and LDA its energies are single points with 18×18 k-points, which is finer than in most cases.", "r²SCAN+rVV10": 15.68, "r²SCAN": 27.53, "PBEsol": 17.55, "LDA": 16.99, "HSE06": 32.13}, {"member": "In₂S₃", "note": "In r²SCAN+rVV10, r²SCAN, PBEsol and LDA another form lies lower. In r²SCAN+rVV10, PBEsol and LDA its path has a deeper well, and so a climb that is greater than the barrier.", "r²SCAN+rVV10": 24.6, "r²SCAN": 40.5, "PBEsol": 29.7, "LDA": 27.21, "HSE06": 52.44}], "agreement": {"margin": 0.5, "all methods": {"on_each_member's_sign": {"agree": 2, "disagree": 0}, "on_each_pair's_order": {"agree": 1, "disagree": 0}}, "r²SCAN against r²SCAN+rVV10": {"on_each_member's_sign": {"agree": 2, "disagree": 0}, "on_each_pair's_order": {"agree": 1, "disagree": 0}, "mean_difference": 13.9, "mean_absolute_difference_as_percent_of_the_mean_size": 68.9, "mean_absolute_difference_in_changes_between_members_as_percent_of_their_mean_size": 45.4}, "PBEsol against r²SCAN+rVV10": {"on_each_member's_sign": {"agree": 2, "disagree": 0}, "on_each_pair's_order": {"agree": 1, "disagree": 0}, "mean_difference": 3.48, "mean_absolute_difference_as_percent_of_the_mean_size": 17.3, "mean_absolute_difference_in_changes_between_members_as_percent_of_their_mean_size": 36.2}, "LDA against r²SCAN+rVV10": {"on_each_member's_sign": {"agree": 2, "disagree": 0}, "on_each_pair's_order": {"agree": 1, "disagree": 0}, "mean_difference": 1.96, "mean_absolute_difference_as_percent_of_the_mean_size": 9.7, "mean_absolute_difference_in_changes_between_members_as_percent_of_their_mean_size": 14.6}, "HSE06 against r²SCAN+rVV10": {"on_each_member's_sign": {"agree": 2, "disagree": 0}, "on_each_pair's_order": {"agree": 1, "disagree": 0}, "mean_difference": 22.1, "mean_absolute_difference_as_percent_of_the_mean_size": 110.0, "mean_absolute_difference_in_changes_between_members_as_percent_of_their_mean_size": 127.7}}}, {"quantity": "the energy with sixfold metals and the middle anion centred (AbCaB) over the polar form's, on that form's lattice, in meV per cell", "methods_and_checks": ["Plane-wave PAW DFT in VASP, for free-standing layers with static nuclei, each in its method's own structure. Any values in HSE06 or the RPA are instead single points on the r²SCAN+rVV10 structures. Each layer's type of structure is assumed, and it may never have been made in that form. The cell is hexagonal, with 5 atoms. In the polar form the planes are stacked as AbBcA from the bottom, so that the lower metal is fourfold and the upper one sixfold, and reversal swaps those. The polar shift is the middle anion's height over the metals' mean. A metal counts as sixfold if its second distance to that anion is under 1.38 times its first, unless both metals' are over 1.3 times and they have slid over 0.3 of the lattice constant from the stacking AbCaB. The barrier is the top of the path over the polar form, with that form's lattice held. Polarisations, energies and gaps weren't checked against measurements. r²SCAN+rVV10's polar displacements are 21% off those measured in bulk crystals."], "members": [{"member": "In₂S₂Se (S–In–Se–In–S from the bottom)", "note": "In r²SCAN+rVV10, r²SCAN, PBEsol and LDA another form lies lower. In r²SCAN+rVV10, r²SCAN, PBEsol and LDA its path has a deeper well, and so a climb that is greater than the barrier. In PBEsol and LDA its energies are single points with 18×18 k-points, which is finer than in most cases.", "r²SCAN+rVV10": -42.03, "r²SCAN": 15.06, "PBEsol": -59.07, "LDA": -82.17, "HSE06": 60.21}, {"member": "In₂S₃", "note": "In r²SCAN+rVV10, r²SCAN, PBEsol and LDA another form lies lower. In r²SCAN+rVV10, PBEsol and LDA its path has a deeper well, and so a climb that is greater than the barrier.", "r²SCAN+rVV10": 16.7, "r²SCAN": 77.23, "PBEsol": 15.71, "LDA": -12.18, "HSE06": 130.22}], "agreement": {"margin": 0.5, "all methods": {"on_each_member's_sign": {"agree": 0, "disagree": 2}, "on_each_pair's_order": {"agree": 1, "disagree": 0}}, "r²SCAN against r²SCAN+rVV10": {"on_each_member's_sign": {"agree": 1, "disagree": 1}, "on_each_pair's_order": {"agree": 1, "disagree": 0}, "mean_difference": 58.8, "mean_absolute_difference_as_percent_of_the_mean_size": 200.3, "mean_absolute_difference_in_changes_between_members_as_percent_of_their_mean_size": 5.9}, "PBEsol against r²SCAN+rVV10": {"on_each_member's_sign": {"agree": 2, "disagree": 0}, "on_each_pair's_order": {"agree": 1, "disagree": 0}, "mean_difference": -9.01, "mean_absolute_difference_as_percent_of_the_mean_size": 30.7, "mean_absolute_difference_in_changes_between_members_as_percent_of_their_mean_size": 27.3}, "LDA against r²SCAN+rVV10": {"on_each_member's_sign": {"agree": 1, "disagree": 1}, "on_each_pair's_order": {"agree": 1, "disagree": 0}, "mean_difference": -34.5, "mean_absolute_difference_as_percent_of_the_mean_size": 117.5, "mean_absolute_difference_in_changes_between_members_as_percent_of_their_mean_size": 19.2}, "HSE06 against r²SCAN+rVV10": {"on_each_member's_sign": {"agree": 1, "disagree": 1}, "on_each_pair's_order": {"agree": 1, "disagree": 0}, "mean_difference": 108.0, "mean_absolute_difference_as_percent_of_the_mean_size": 367.4, "mean_absolute_difference_in_changes_between_members_as_percent_of_their_mean_size": 19.2}}}, {"quantity": "the polar shift, in Å", "methods_and_checks": ["Plane-wave PAW DFT in VASP, for free-standing layers with static nuclei, each in its method's own structure. Any values in HSE06 or the RPA are instead single points on the r²SCAN+rVV10 structures. Each layer's type of structure is assumed, and it may never have been made in that form. The cell is hexagonal, with 5 atoms. In the polar form the planes are stacked as AbBcA from the bottom, so that the lower metal is fourfold and the upper one sixfold, and reversal swaps those. The polar shift is the middle anion's height over the metals' mean. A metal counts as sixfold if its second distance to that anion is under 1.38 times its first, unless both metals' are over 1.3 times and they have slid over 0.3 of the lattice constant from the stacking AbCaB. The barrier is the top of the path over the polar form, with that form's lattice held. Polarisations, energies and gaps weren't checked against measurements. r²SCAN+rVV10's polar displacements are 21% off those measured in bulk crystals."], "members": [{"member": "In₂S₂Se (S–In–Se–In–S from the bottom)", "note": "In r²SCAN+rVV10, r²SCAN, PBEsol and LDA another form lies lower. In r²SCAN+rVV10, r²SCAN, PBEsol and LDA its path has a deeper well, and so a climb that is greater than the barrier. In PBEsol and LDA its energies are single points with 18×18 k-points, which is finer than in most cases.", "r²SCAN+rVV10": 0.386, "r²SCAN": 0.389, "PBEsol": 0.401, "LDA": 0.399}, {"member": "In₂S₃", "note": "In r²SCAN+rVV10, r²SCAN, PBEsol and LDA another form lies lower. In r²SCAN+rVV10, PBEsol and LDA its path has a deeper well, and so a climb that is greater than the barrier.", "r²SCAN+rVV10": 0.377, "r²SCAN": 0.378, "PBEsol": 0.391, "LDA": 0.39}], "agreement": {"margin": 0.01, "all methods": {"on_each_member's_sign": {"agree": 2, "disagree": 0}, "on_each_pair's_order": {"agree": 0, "disagree": 0, "too_close_to_tell": 1}}, "r²SCAN against r²SCAN+rVV10": {"on_each_member's_sign": {"agree": 2, "disagree": 0}, "on_each_pair's_order": {"agree": 0, "disagree": 0, "too_close_to_tell": 1}, "mean_difference": 0.002, "mean_absolute_difference_as_percent_of_the_mean_size": 0.5, "mean_absolute_difference_in_changes_between_members_as_percent_of_their_mean_size": null}, "PBEsol against r²SCAN+rVV10": {"on_each_member's_sign": {"agree": 2, "disagree": 0}, "on_each_pair's_order": {"agree": 0, "disagree": 0, "too_close_to_tell": 1}, "mean_difference": 0.0145, "mean_absolute_difference_as_percent_of_the_mean_size": 3.8, "mean_absolute_difference_in_changes_between_members_as_percent_of_their_mean_size": null}, "LDA against r²SCAN+rVV10": {"on_each_member's_sign": {"agree": 2, "disagree": 0}, "on_each_pair's_order": {"agree": 0, "disagree": 0, "too_close_to_tell": 1}, "mean_difference": 0.013, "mean_absolute_difference_as_percent_of_the_mean_size": 3.4, "mean_absolute_difference_in_changes_between_members_as_percent_of_their_mean_size": null}}}, {"quantity": "the gap, in eV", "methods_and_checks": ["Plane-wave PAW DFT in VASP, for free-standing layers with static nuclei, each in its method's own structure. Any values in HSE06 or the RPA are instead single points on the r²SCAN+rVV10 structures. Each layer's type of structure is assumed, and it may never have been made in that form. The cell is hexagonal, with 5 atoms. In the polar form the planes are stacked as AbBcA from the bottom, so that the lower metal is fourfold and the upper one sixfold, and reversal swaps those. The polar shift is the middle anion's height over the metals' mean. A metal counts as sixfold if its second distance to that anion is under 1.38 times its first, unless both metals' are over 1.3 times and they have slid over 0.3 of the lattice constant from the stacking AbCaB. The barrier is the top of the path over the polar form, with that form's lattice held. Polarisations, energies and gaps weren't checked against measurements. r²SCAN+rVV10's polar displacements are 21% off those measured in bulk crystals."], "members": [{"member": "In₂S₂Se (S–In–Se–In–S from the bottom)", "note": "In r²SCAN+rVV10, r²SCAN, PBEsol and LDA another form lies lower. In r²SCAN+rVV10, r²SCAN, PBEsol and LDA its path has a deeper well, and so a climb that is greater than the barrier. In PBEsol and LDA its energies are single points with 18×18 k-points, which is finer than in most cases.", "r²SCAN+rVV10": 1.165, "r²SCAN": 1.149, "PBEsol": 0.748, "PBEsol with spin–orbit coupling": 0.649, "LDA": 0.715, "HSE06": 1.581}, {"member": "In₂S₃", "note": "In r²SCAN+rVV10, r²SCAN, PBEsol and LDA another form lies lower. In r²SCAN+rVV10, PBEsol and LDA its path has a deeper well, and so a climb that is greater than the barrier.", "r²SCAN+rVV10": 1.622, "r²SCAN": 1.616, "PBEsol": 1.179, "PBEsol with spin–orbit coupling": 1.177, "LDA": 1.138, "HSE06": 2.081}], "agreement": {"margin": 0.02, "all methods": {"on_each_member's_sign": {"agree": 2, "disagree": 0}, "on_each_pair's_order": {"agree": 1, "disagree": 0}}, "r²SCAN against r²SCAN+rVV10": {"on_each_member's_sign": {"agree": 2, "disagree": 0}, "on_each_pair's_order": {"agree": 1, "disagree": 0}, "mean_difference": -0.011, "mean_absolute_difference_as_percent_of_the_mean_size": 0.8, "mean_absolute_difference_in_changes_between_members_as_percent_of_their_mean_size": 2.2}, "PBEsol against r²SCAN+rVV10": {"on_each_member's_sign": {"agree": 2, "disagree": 0}, "on_each_pair's_order": {"agree": 1, "disagree": 0}, "mean_difference": -0.43, "mean_absolute_difference_as_percent_of_the_mean_size": 30.9, "mean_absolute_difference_in_changes_between_members_as_percent_of_their_mean_size": 5.7}, "PBEsol with spin–orbit coupling against r²SCAN+rVV10": {"on_each_member's_sign": {"agree": 2, "disagree": 0}, "on_each_pair's_order": {"agree": 1, "disagree": 0}, "mean_difference": -0.481, "mean_absolute_difference_as_percent_of_the_mean_size": 34.5, "mean_absolute_difference_in_changes_between_members_as_percent_of_their_mean_size": 15.5}, "LDA against r²SCAN+rVV10": {"on_each_member's_sign": {"agree": 2, "disagree": 0}, "on_each_pair's_order": {"agree": 1, "disagree": 0}, "mean_difference": -0.467, "mean_absolute_difference_as_percent_of_the_mean_size": 33.5, "mean_absolute_difference_in_changes_between_members_as_percent_of_their_mean_size": 7.4}, "HSE06 against r²SCAN+rVV10": {"on_each_member's_sign": {"agree": 2, "disagree": 0}, "on_each_pair's_order": {"agree": 1, "disagree": 0}, "mean_difference": 0.437, "mean_absolute_difference_as_percent_of_the_mean_size": 31.4, "mean_absolute_difference_in_changes_between_members_as_percent_of_their_mean_size": 9.4}}}]}